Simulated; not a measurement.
{"material": "amorphous Ta₇₀Ti₃₀ oxide", "family": "amorphous high-κ oxides", "design": {"base": "Ta", "second": "Ti", "second_percent": 30, "third": null, "third_percent": 0, "fourth": null, "fourth_percent": 0, "nitrogen": 0}, "nominal_atomic_percent": {"O": 70.15, "Ta": 20.9, "Ti": 8.96}, "method": "One cell of this glass, which learned potentials quenched from the melt and DFT then relaxed. One cell's values scatter about the glass's. Springs kept the hot anions from pairing. So fast a quench leaves more disorder than a real glass has, and the composition may really crystallise or unmix. VASP then calculated the cells in r²SCAN+rVV10 at one k-point, without spin. A learned potential proposes how the ions follow a strain or a field, and directions in which it slides are pinned. That can leave one cell's modulus a fifth too high. The moduli are Voigt's averages, an upper bound. Neighbours are counted within 1.32 times the cation's usual distance to its three nearest anions, and their means are over the cations. The mean bond length averages each kind of bond's median. The formation energy is from the elements' crystals and molecules, with no correction. The electrons' responses are plain r²SCAN's. The spectrum is of independent electrons on a finer mesh, with the empty bands raised by HSE06's shift. Tauc's line is fitted where α is 30,000 to 200,000 per cm, and no gap is given where it ends well below the cells' lowest transitions. The index is at 633 nm, from ε∞ in a finite field, with that spectrum's dispersion.", "check_against_measurements": {"summary": "Against measurements on dense films and bulk glasses of oxides and oxynitrides, this method's mean error, and its root-mean-square error in a change, were: density 1% low and 5% (45 cases); Young's modulus 18% low and 21% (29 cases); index 1% high and 3% (34 cases); dielectric constant κ 3% low and 37% (76 cases); Tauc gap 13% low and 23% (31 cases, and 1 with no value). Over amorphous materials of all sorts, they were 1% high and 2% for 50 bond lengths, and 1% high and 13% for 53 coordination numbers. No formation energy or thermal conductivity was compared.", "properties": {"density": {"bar": "met", "least_change_taken_as_resolved": "12%"}, "Young's modulus": {"bar": "missed, with an error in a change of 21% (23% among films), against a bar of 11% and 64% for predicting no change", "least_change_taken_as_resolved": "26%"}, "refractive index": {"bar": "missed, with an error in a change of 4.1% among films, against a bar of 3.5% and 19% for predicting no change", "least_change_taken_as_resolved": "7%"}, "dielectric constant κ": {"bar": "missed, with an error in a change of 37% (45% among films), against a bar of 15% and 90% for predicting no change", "least_change_taken_as_resolved": "57%"}, "Tauc gap": {"bar": "missed, with an error in a change of 23%, against a bar of 9% and 39% for predicting no change", "least_change_taken_as_resolved": "26%"}, "mean bond length": {"bar": "missed, with an error in a change of 2.7% among films, against a bar of 2% and 22% for predicting no change", "least_change_taken_as_resolved": "4%"}, "mean coordination number": {"bar": "missed, with an error in a change of 13% (15% among films), against a bar of 10% and 69% for predicting no change", "least_change_taken_as_resolved": "17%"}}}, "atoms_in_the_cell": {"O": 68, "Ta": 20, "Ti": 9}, "density_g_per_cm3": 6.678, "youngs_modulus_gpa": 78.354, "mean_coordination": 5.621, "mean_bond_length_angstrom": 1.948, "formation_energy_ev_per_atom": -3.101, "static_dielectric_constant": 25.119, "refractive_index": 2.198, "tauc_gap_ev": 4.266, "bulk_modulus_gpa": 64.27, "shear_modulus_gpa": 30.21, "electronic_dielectric_constant": 4.607, "hse06_gap_between_levels_at_gamma_ev": 4.294, "failures": [], "structure_from_the_learned_potential": {"cubic_cell_side_angstrom": 10.887, "positions_angstrom": {"O": [[5.048, 6.645, 1.304], [6.708, 8.28, 10.723], [9.153, 0.181, 4.523], [5.622, 4.229, 5.224], [4.992, 9.744, 6.221], [9.842, 2.323, 5.933], [7.371, 6.589, 9.093], [4.275, 4.48, 8.178], [5.959, 10.019, 9.161], [10.67, 3.418, 0.706], [2.803, 7.88, 5.107], [6.973, 1.887, 5.025], [5.016, 6.624, 9.735], [8.075, 2.653, 0.131], [10.788, 1.43, 2.742], [2.802, 7.948, 1.484], [3.676, 7.826, 7.535], [9.105, 2.849, 8.633], [6.505, 0.754, 0.688], [4.928, 1.808, 8.729], [5.068, 7.628, 3.998], [6.139, 9.268, 2.074], [8.411, 4.084, 4.702], [1.728, 1.088, 4.894], [4.279, 1.376, 6.165], [8.613, 6.472, 6.239], [7.222, 4.577, 7.453], [0.63, 3.753, 4.142], [9.011, 8.826, 2.969], [7.025, 0.346, 6.949], [7.266, 9.176, 4.721], [7.369, 8.741, 7.236], [9.899, 5.28, 8.254], [7.196, 6.423, 4.005], [4.856, 2.802, 0.407], [9.564, 0.053, 7.398], [8.682, 5.336, 10.74], [10.427, 1.059, 10.352], [5.783, 6.549, 6.545], [9.901, 8.75, 6.02], [3.335, 2.974, 4.185], [7.871, 6.951, 1.568], [0.707, 9.985, 1.384], [0.322, 6.554, 5.418], [5.553, 2.21, 2.953], [1.252, 1.671, 7.543], [2.068, 3.575, 1.889], [9.245, 10.83, 1.368], [1.599, 9.883, 6.52], [8.262, 2.277, 2.57], [9.507, 7.958, 8.615], [10.307, 6.03, 2.673], [2.524, 0.977, 2.18], [6.385, 4.502, 9.799], [3.201, 4.998, 10.692], [3.315, 9.54, 3.294], [6.619, 4.567, 1.473], [0.664, 5.772, 0.188], [3.989, 10.22, 0.369], [2.286, 2.817, 9.929], [1.043, 7.66, 7.496], [2.726, 7.995, 9.904], [8.591, 9.999, 9.847], [3.362, 10.548, 8.087], [0.643, 9.328, 3.918], [0.807, 9.791, 9.357], [2.294, 6.087, 3.358], [10.048, 8.151, 0.356]], "Ta": [[4.075, 3.25, 9.666], [1.719, 2.337, 3.375], [9.921, 6.383, 0.87], [5.321, 0.235, 7.678], [9.586, 1.962, 0.99], [10.334, 10.019, 10.606], [10.225, 1.738, 7.589], [7.707, 8.507, 9.041], [5.087, 2.546, 4.75], [4.61, 7.989, 5.924], [2.619, 10.064, 1.699], [2.272, 8.905, 8.373], [6.6, 6.124, 0.239], [7.294, 5.323, 5.505], [8.357, 9.934, 6.079], [10.154, 10.348, 3.029], [5.85, 10.012, 0.331], [6.51, 2.712, 1.379], [10.141, 6.825, 7.261], [7.233, 8.1, 3.11]], "Ti": [[3.398, 7.583, 3.229], [0.679, 5.539, 3.906], [8.569, 2.262, 4.446], [2.384, 0.701, 6.506], [5.685, 5.598, 8.267], [0.934, 8.491, 5.493], [3.595, 6.747, 0.091], [8.318, 4.439, 9.011], [1.522, 4.054, 0.305]]}}, "structure_relaxed_by_dft": {"cubic_cell_side_angstrom": 10.851, "positions_angstrom": {"O": [[4.956, 6.69, 1.359], [6.64, 8.218, 10.682], [9.158, 0.173, 4.523], [5.631, 4.217, 5.137], [4.964, 9.783, 6.169], [9.79, 2.211, 6.044], [7.304, 6.527, 9.074], [4.214, 4.497, 8.105], [5.942, 9.956, 9.098], [10.641, 3.368, 0.606], [2.852, 7.847, 5.064], [7.004, 1.901, 5.022], [4.955, 6.625, 9.732], [8.017, 2.724, 0.114], [10.745, 1.448, 2.73], [2.696, 7.939, 1.487], [3.742, 7.839, 7.527], [8.947, 2.822, 8.591], [6.531, 0.781, 0.667], [4.987, 1.841, 8.715], [5.13, 7.632, 3.956], [6.148, 9.278, 2.055], [8.478, 4.077, 4.735], [1.709, 1.105, 4.903], [4.259, 1.417, 6.18], [8.593, 6.454, 6.248], [7.123, 4.567, 7.437], [0.622, 3.734, 4.195], [8.994, 8.821, 2.94], [7.038, 0.349, 6.931], [7.253, 9.168, 4.697], [7.346, 8.693, 7.182], [9.836, 5.228, 8.26], [7.228, 6.386, 3.992], [4.817, 2.759, 0.461], [9.543, 10.794, 7.462], [8.587, 5.302, 10.72], [10.264, 1.061, 10.151], [5.768, 6.526, 6.476], [9.919, 8.71, 5.977], [3.345, 2.964, 4.144], [7.829, 6.939, 1.556], [0.698, 10.0, 1.329], [0.347, 6.522, 5.387], [5.549, 2.08, 2.96], [1.235, 1.651, 7.58], [1.996, 3.614, 1.903], [9.242, 10.817, 1.326], [1.633, 9.841, 6.487], [8.254, 2.287, 2.557], [9.472, 7.919, 8.587], [10.278, 5.972, 2.653], [2.511, 0.981, 2.179], [6.209, 4.482, 9.782], [3.218, 4.975, 10.683], [3.398, 9.509, 3.249], [6.511, 4.57, 1.504], [0.654, 5.746, 0.137], [4.0, 10.174, 0.354], [2.339, 2.81, 9.898], [1.068, 7.625, 7.457], [2.659, 7.95, 9.868], [8.486, 9.913, 9.891], [3.373, 10.54, 8.083], [0.703, 9.302, 3.853], [0.819, 9.775, 9.306], [2.319, 6.061, 3.329], [10.026, 8.106, 0.346]], "Ta": [[4.136, 3.291, 9.656], [1.708, 2.329, 3.373], [9.872, 6.333, 0.857], [5.311, 0.27, 7.655], [9.515, 1.956, 0.945], [10.288, 9.963, 10.55], [10.166, 1.643, 7.731], [7.654, 8.446, 9.0], [5.087, 2.515, 4.731], [4.628, 8.012, 5.872], [2.629, 10.03, 1.68], [2.285, 8.884, 8.324], [6.526, 6.105, 0.263], [7.282, 5.29, 5.494], [8.348, 9.925, 6.069], [10.151, 10.314, 3.007], [5.872, 9.991, 0.305], [6.483, 2.692, 1.407], [10.129, 6.76, 7.254], [7.194, 8.08, 3.111]], "Ti": [[3.447, 7.537, 3.167], [0.703, 5.499, 3.886], [8.613, 2.259, 4.474], [2.365, 0.724, 6.519], [5.584, 5.639, 8.207], [0.917, 8.456, 5.457], [3.528, 6.744, 0.107], [8.218, 4.405, 8.988], [1.53, 4.033, 0.272]]}}, "run_times": ["melt and quench on the learned potential PET-MAD-S 1.6, 6 runs (97 to 104 atoms): 3,401 to 8,695 s each on 4 vCPUs (AMD EPYC, Intel Xeon).", "r²SCAN+rVV10 relaxation in VASP, 6 runs (97 to 104 atoms): 740 to 1,775 s each on 16 vCPUs (AMD EPYC, Intel Xeon).", "r²SCAN response to a field in VASP, 4 runs (97 to 104 atoms): 1,808 to 2,988 s each on 16 vCPUs (AMD EPYC).", "r²SCAN response to a field in VASP (again, by damped steps, as the Born charges had missed their sum rule) (97 atoms): 1,974 s on 16 vCPUs (Intel Xeon).", "r²SCAN+rVV10 force constants in VASP, 4 runs (97 to 104 atoms): 536 to 930 s each on 16 vCPUs (AMD EPYC, Intel Xeon).", "r²SCAN+rVV10 elastic constants in VASP, 6 runs (97 to 104 atoms): 942 to 1,780 s each on 16 vCPUs (AMD EPYC, Intel Xeon).", "HSE06 levels in VASP, 4 runs (97 to 104 atoms): 208 to 321 s each on 16 vCPUs (AMD EPYC, Intel Xeon).", "r²SCAN optical spectrum in VASP, 4 runs (97 to 104 atoms): 581 to 974 s each on 16 vCPUs (AMD EPYC, Intel Xeon)."]}